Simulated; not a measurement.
{"formula": "Y2RuPt3Si4", "space_group": "P-4m2", "property": "orbital make-up of the electronic states", "method": {"name": "r²SCAN, with Löwdin's projections of the states", "program": "our DFT code", "known_error": "In our tests on 61 crystals, our DFT code and VASP agreed within 0.05 eV on a centre and 1 point on a share nine times in ten, but another choice of orbitals often changes a share by 10 to 60% of itself, and typically moves a centre by 0.1 eV, or by 0.3 for an early metal's d and 0.7 for a metal's p."}, "notes": ["Our DFT code projects the states on free atoms' orbitals, made orthogonal by Löwdin's method, and our own script averages over energy, so counts and shares are approximate.", "A shell's centre is the mean energy of the middle 80% of its filled states, over all its element's atoms, and its marks are the means around their 10% and 90% points. Its count includes its share of the bonds, so a formally empty shell has one too.", "Energies are from the Fermi level, and states are counted down to −12 eV, or −17 for Y 4d and Si 3p. A shell may have gaps between its marks, so its centre is a mean and needn't be a level. Weight in a distant band can pull a mark far out, and the centre too.", "Densities of states are of both spins, and are converged to about 5%, except beside narrow peaks and in dips. Those at the Fermi level are averaged over about 0.1 eV, so beside a steep edge they take in its tail.", "The rest of the states lies in shells that aren't named, such as most elements' outer s, or in no orbital, as between the atoms. Most metals' empty p shells aren't projected on, so their neighbours' counts and shares take in part of that weight.", "The d shell of Y is wide enough to take in part of the neighbours' states, so its weight in the filled states and at the Fermi level can be too high.", "These states are calculated without spin–orbit coupling, which would split Pt 5d."], "structure": {"cell": {"a": 4.12, "c": 9.936}, "sites": [["Y", "2g", 0, 0.5, 0.2531], ["Ru", "1a", 0, 0, 0], ["Pt", "1b", 0.5, 0.5, 0], ["Pt", "2g", 0, 0.5, 0.6282], ["Si", "1c", 0.5, 0.5, 0.5], ["Si", "1d", 0, 0, 0.5], ["Si", "2g", 0, 0.5, 0.8708]], "relaxed_in": "r²SCAN", "starting_structure": "a calculated one from the Alexandria database"}, "values": {"filled_shells": {"Y 4d": {"electrons_per_atom": 2.1, "centre_eV": -3.0, "lower_mark_eV": -8.2, "upper_mark_eV": -0.5}, "Ru 4d": {"electrons_per_atom": 7.5, "centre_eV": -2.67, "lower_mark_eV": -5.6, "upper_mark_eV": -1.1}, "Pt 5d": {"electrons_per_atom": 8.9, "centre_eV": -4.84, "lower_mark_eV": -6.9, "upper_mark_eV": -2.5}, "Si 3p": {"electrons_per_atom": 2.9, "centre_eV": -4.33, "lower_mark_eV": -7.6, "upper_mark_eV": -1.0}}, "states_at_the_fermi_level_per_eV_per_atom": 0.28, "mean_states_per_eV_per_atom_in_ranges_from_the_fermi_level": {"−1.5 to 0 eV": 0.43, "−0.3 to 0 eV": 0.28, "0 to 0.3 eV": 0.32, "0 to 1.5 eV": 0.38}, "shares_at_the_fermi_level_percent": {"Y 4d": 35, "Si 3p": 27, "Ru 4d": 13, "Pt 5d": 13, "the rest": 12}, "states_at_the_fermi_level_per_eV_per_atom_of_its_element": {"Y 4d": 0.49, "Ru 4d": 0.38, "Pt 5d": 0.12, "Si 3p": 0.19}}, "ground_state": {"method": "r²SCAN", "program": "our DFT code", "energy_above_hull_meV_per_atom": 0, "magnetic_order": "none"}, "notes_on_the_results": {"notes": ["Within 1.5 eV of the Fermi level the density of states, per eV and atom and averaged over about 0.1 eV, is highest (0.61) at the lower end of that range. Within 1.5 eV of the Fermi level it is lowest (0.27) at −0.15 eV."]}, "run_times": {"this_property": ["Our DFT code, r²SCAN single point with density of states (10 atoms, 324 k-points, 1,792-point k-mesh for the density of states): 30 s on 16 vCPUs (AMD EPYC)."]}}